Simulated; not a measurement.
{"formula": "Ho", "space_group": "P6_3/mmc", "property": "surface energy and work function", "of": {"face": "(1 0 -1 1)", "termination": "Ho, with Ho at 0.45 Å beneath it as cut"}, "method": {"name": "r²SCAN on a slab", "program": "our DFT code", "known_error": "In our r²SCAN tests on four faces of Fe and Ni, work functions were 0.25 to 1.0 eV too low, and Fe's mean surface energy matched measurement; other magnets' are untested."}, "notes": ["The slab was started in the crystal's magnetic order, and no other was tried at the face.", "The surface stress is rough: in our test on one face of a metal, it went from 0.8 to 1.9 N/m with the mesh and the thickness.", "The moments are sizes, for each element's outermost atoms, however deep those lie. Each is within a sphere whose radius is about 0.4 of its atom's shortest bond, so a change in that bond at the face changes the value by that alone.", "The cut breaks 30.1 Ho–Ho (3.53 to 3.58 Å) bonds per nm², for the two new faces together.", "The slab is bare and stoichiometric. A learned potential (PET-OMat) chose its cut and starting positions, from which r²SCAN relaxed it. A reconstruction may have been missed, and no other thickness was tried.", "The remaining notes are on the crystal's structure and ground state.", "Ho is calculated as trivalent, with its 4f electrons held in the core, so their moment and levels are left out. Its PAW file is pslibrary's, regenerated with an added f projector that was set by agreement with VASP.", "r²SCAN can give a metal moments that are too large, or that the real one lacks, and can choose the wrong order."], "caution": "The crystal's structure or ground state is in some doubt; see the notes after the results.", "structure": {"cell": {"a": 3.577, "c": 5.72}, "sites": [["Ho", "2c", "1/3", "2/3", 0.25]], "relaxed_in": "r²SCAN", "starting_structure": "a measured one from the Crystallography Open Database", "slab": {"atoms": 12, "thickness_A": 16.3, "surface_cell": {"a": 3.58, "b": 6.75, "gamma": 74.6}}}, "values": {"surface_energy_J_per_m2": 1.07, "work_function_eV": 3.17, "tensile_surface_stress_averaged_over_directions_N_per_m": 0.5, "outer_atoms_move_out_from_slab_middle_A": {"Ho": -0.1}, "moment_within_spheres_of_topmost_atoms_μB": {"Ho": 0.29}, "their_moment_within_spheres_in_the_crystal_μB": {"Ho": 0.34}}, "measured": ["Measured on Ho (P63/mmc): work function 3.09 eV (thermionic).", "Measured on Ho (P63/mmc): work function 3.22 eV (polycrystal)."], "ground_state": {"method": "r²SCAN", "program": "our DFT code", "energy_above_hull_meV_per_atom": 0, "magnetic_order_without_4f_moments": "ferromagnetic", "kind_of_order_is_decided_in_this_method": false}, "notes_on_the_results": {"notes": ["The remaining notes are on the crystal's structure and ground state.", "The magnetic order is undecided, since the lowest states are too close to rank with confidence."]}, "run_times": {"this_property": ["The learned potential PET-OMat, first guess at the structure, which DFT may not use (2 atoms): 11 s on 4 vCPUs (AMD EPYC).", "The learned potential PET-OMat, screening and relaxations of candidate slabs, 3 runs (at most 96 atoms): from 18 s (1 face) to 59 s (12 faces) on 16 vCPUs (AMD EPYC), summing to 1.7 min.", "Our DFT code, r²SCAN relaxation in a fixed cell, 3 runs (spin-polarised, cell with vacuum, 4 steps): from 31 s (10 atoms, 77 k-points) to 1.9 min (12 atoms, 66 k-points) on 16 vCPUs (AMD EPYC), summing to 3.1 min.", "Our DFT code, r²SCAN single point, 4 runs (spin-polarised): from 22 s (2 atoms, 3,072 k-points) to 2.2 min (2 atoms, 3,456 k-points) on 4 vCPUs (AMD EPYC), summing to 5.7 min.", "Our DFT code, r²SCAN single point, 2 runs (spin-polarised, cell with vacuum): 86 s (10 atoms, 160 k-points) and 4.1 min (12 atoms, 144 k-points) on 16 vCPUs (AMD EPYC).", "Together these used 3.2 vCPU-hours.", "These runs were for 3 cuts of its faces together."]}}